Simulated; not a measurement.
{"formula": "ScMnCo", "space_group": "Imma", "property": "magnetic ground state among collinear orders", "method": {"name": "r²SCAN", "program": "dft", "known_error": "On metals of V to Ni other than oxides and halides in our tests, it told rightly whether a magnet has a net moment or is an antiferromagnet in 82 of 96, made strong magnets' net moments 14% too large on average, and gave moments to 13 of 22 that have no magnetic order. Its competing phases and elements may have used any of our builds. Put on one zero, their energies agreed within 0.13 meV per atom in nine of ten, but about one magnetic run in fifty ended in another state."}, "notes": ["The moments are spins alone, and a site's is that within a sphere whose radius is about 0.4 of its atom's shortest bond.", "Moments that are too large can reverse the polarisation's sign, as they do in iron.", "r²SCAN puts the magnetic metals Cr, Fe and Co too low in energy beside many of their compounds, so one that has been made can seem unstable, most of all where that element is among its competing phases.", "In our tests r²SCAN made most magnetic metals' net moments too large, a few by over half. A weak moment can be several times too large, and even a large one may not be real.", "r²SCAN's large moments on Mn made several metals' volumes over 5% too large in our tests."], "caution": "Some of these results are doubtful; see the notes after them.", "structure": {"cell": {"a": 5.283, "b": 4.976, "c": 6.862}, "sites": [["Sc", "4e", 0, 0.25, 0.6324], ["Mn", "4c", 0.25, 0.25, 0.25], ["Co", "4a", 0, 0, 0]], "relaxed_in": "r²SCAN", "starting_structure": "a calculated one from the Alexandria database"}, "values": {"magnetic_order": "ferrimagnetic", "kind_of_order_is_decided_in_this_method": true, "net_moment_μB_per_formula_unit": 3.65, "magnetisation_T": 0.94, "site_moments_μB": {"Sc": -0.56, "Mn": 3.16, "Co": 1.61}, "spin_polarisation_at_fermi_level_percent": -26, "list_of_orders": [{"order": "parallel spins on Mn and Co with Sc opposed", "energy_meV_per_magnetic_atom": 0}, {"order": "spins opposed in none of the Co–Co pairs at 2.49 Å, 1/4 of the Co–Mn pairs at 2.50 Å and half of the Mn–Mn pairs at 2.64 Å", "energy_meV_per_magnetic_atom": 92}, {"order": "spins opposed in none of the Co–Co pairs at 2.49 Å, half of the Co–Mn pairs at 2.50 Å and all of the Mn–Mn pairs at 2.64 Å (1.0 μB on Co)", "energy_meV_per_magnetic_atom": 105}, {"order": "spins opposed in all of the Co–Co pairs at 2.49 Å, half of the Co–Mn pairs at 2.50 Å and none of the Mn–Mn pairs at 2.64 Å (1.0 μB on Co)", "energy_meV_per_magnetic_atom": 193}]}, "ground_state": {"method": "r²SCAN", "program": "dft", "energy_above_hull_meV_per_atom": 6}, "notes_on_the_results": {"notes": ["By their coarse meshes of k-points, the list's energies can be several meV off.", "The polarisation is averaged over about 0.1 eV, and is negative since it favours the minority spin.", "This is the lowest state found from 18 collinear starts. The list's distances and energies, per Mn or Co atom, are from rougher runs with fewer k-points, on the structure relaxed from parallel spins. With the two compared states relaxed and with the full k-points, the best other state whose large spins aren't parallel (spins opposed in all of the Mn–Mn pairs at 2.64 Å) lies 62 meV per Mn or Co atom higher. The list leaves out further states, from +124 up.", "The best other state, which lay at +124 meV per Mn or Co atom in the rougher runs, has relaxed into a structure that differs from the ground state's by a strain of up to 8.7% and shifts of up to 0.04 Å. A start with parallel spins that is relaxed from there reaches no clearly lower form."]}}